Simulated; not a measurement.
{"formula": "Sr2HfO4", "space_group": "I4_1/acd", "property": "dielectric response", "method": {"name": "r²SCAN perturbation theory, at 0 K", "program": "dft", "known_error": "In our tests against measurements, in r²SCAN, electronic permittivities under 5, in transition metals' compounds, were typically 10% off (4 crystals)."}, "notes": ["The indices and the reflectance, at normal incidence, hold well below the gap and above the vibrations, and the polarisability is by Clausius and Mossotti's relation. A single permittivity is a mean over directions, and the single index and the reflectance follow from the mean electronic permittivity. The principal indices are listed lowest first, and the birefringence is their spread.", "Tensors have x along a and y in the plane of a and b, and a Born tensor is that of the atom at its site's listed position, with a row for each direction of the field. An element's sites are numbered in the structure's order.", "The listed frequencies are harmonic, at Γ and transverse, with each degenerate set given once, and a negative one is imaginary. Stability away from Γ wasn't calculated.", "The values leave out spin–orbit coupling.", "The remaining notes are on the crystal's structure and ground state.", "The gap in r²SCAN is typically 20 to 30% too narrow, by our tests."], "caution": "The crystal's structure or ground state is in some doubt; see the notes after the results.", "values": {"static_permittivity": null, "electronic_permittivity": 3.79, "ionic_permittivity": null, "refractive_index": 1.95, "principal_refractive_indices": [1.94, 1.94, 1.956], "birefringence": 0.016, "reflectance_below_the_gap": 0.103, "electronic_polarisability_Å3_per_formula_unit": 12.2, "static_permittivity_tensor": null, "electronic_permittivity_tensor": [[3.77, 0, 0], [0, 3.77, 0], [0, 0, 3.83]], "born_charges_e": [{"site": "Sr", "mean": 2.46, "tensor": [[2.32, 0.08, 0], [0.07, 2.31, 0], [0, 0, 2.75]]}, {"site": "Hf", "mean": 5.32, "tensor": [[5.54, 0.28, 0], [-0.28, 5.54, 0], [0, 0, 4.87]]}, {"site": "O1", "mean": -2.45, "tensor": [[-1.95, 0, 0], [0.02, -1.95, 0], [0, 0, -3.45]]}, {"site": "O2", "mean": -2.67, "tensor": [[-3.14, 1.26, 0], [1.26, -3.14, 0], [0, 0, -1.74]]}], "infrared_active_frequencies_cm-1": [-51, 47, 66, 93, 146, 172, 180, 189, 202, 271, 299, 308, 376, 478, 579, 650], "permittivity_that_each_adds": null, "other_optical_frequencies_cm-1": [-49, 54, 57, 78, 101, 122, 137, 137, 141, 141, 148, 161, 177, 184, 185, 185, 192, 205, 232, 233, 233, 272, 285, 286, 299, 376, 422, 423, 423, 471, 471, 510, 511, 565, 579, 586, 643, 650, 831, 831], "highest_polar_longitudinal_frequency_cm-1": 701}, "structure": {"origin_choice": 2, "cell": {"a": 5.707, "c": 26.05}, "sites": [["Sr", "16d", 0, 0.25, 0.0498], ["Hf", "8a", 0, 0.25, 0.375], ["O", "16d", 0, 0.25, 0.2941], ["O", "16f", 0.2019, 0.4519, 0.125]], "relaxed_in": "r²SCAN", "starting_structure": "a calculated one from the Alexandria database"}, "ground_state": {"method": "r²SCAN", "program": "dft", "energy_above_hull_meV_per_atom": 18, "magnetic_order": "none"}, "notes_on_the_results": {"notes": ["The static permittivity is too unsure to count as a result. A vibration at Γ is imaginary, at 51i cm⁻¹, so in r²SCAN the crystal would distort, unless zero-point motion or heat holds it. The ions' response holds only at a minimum. Moving the atoms along the vibration at 51i cm⁻¹ would lower the space group to Iba2 or Fdd2, or further, depending on how its components are combined. From the electrons and the real vibrations alone, the static permittivity would be 61.4 in the plane of a and b and 13.7 along c, with a mean of 45.5.", "The lowest optical vibration's kinetic energy is 56% O and 44% Sr, and the highest one's 100% O.", "By site, the lowest vibration's kinetic energy is 44% Sr, 41% O1 and 15% O2.", "The structure's symmetry forbids piezoelectricity.", "The remaining notes are on the crystal's structure and ground state.", "Another structure of this formula, one from the Materials Project in space group P4_2/ncm, lies 6 meV per atom below the crystal."]}, "run_times": {"this_property": ["r²SCAN DFPT Γ-point phonons, permittivity and Born charges with their ground state (28 atoms, 25 k-points, further k-points of its own for the field's response): 99 s on 16 vCPUs (AMD EPYC)."]}}